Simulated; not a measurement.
{"formula": "CaLa2As3", "space_group": "P-3m1", "property": "relaxed structure and formation energy", "method": {"name": "r²SCAN+rVV10", "program": "dft"}, "notes": ["A learned potential took the relaxation's first steps, and DFT finished it. No distortion of lower symmetry was looked for, except any that an order of spins or orbitals brings, so the crystal may be unstable against one.", "The hull is built from a list of measured and predicted phases of these elements, in the same method. Most of those were relaxed by a learned potential and then loosely by DFT, which in a few left the potential's cell as it was.", "The states at the Fermi level are averaged over about 0.1 eV.", "A label such as As1 counts that element's sites, in the structure's order.", "The formation energy is relative to fcc Ca, double hcp La and grey As.", "Our list of phases has no other structure of this formula, so none was compared."], "structure": {"cell": {"a": 4.351, "c": 10.478}, "sites": [["Ca", "1a", 0, 0, 0], ["La", "2d", "1/3", "2/3", 0.3255], ["As", "1b", 0, 0, 0.5], ["As", "2d", "1/3", "2/3", 0.8345]], "relaxed_in": "r²SCAN+rVV10", "before_relaxation": {"source": "a calculated one from the Alexandria database", "space_group": "P-3m1", "cell": {"a": 4.369, "c": 10.535}, "sites": [["Ca", "1a", 0, 0, 0], ["La", "2d", "1/3", "2/3", 0.3261], ["As", "1b", 0, 0, 0.5], ["As", "2d", "1/3", "2/3", 0.8327]]}}, "values": {"formation_energy_eV_per_atom": -1.54, "energy_above_hull_meV_per_atom": 114, "cohesive_energy_eV_per_atom": 4.85, "band_gap_eV": 0.0, "states_at_fermi_level_per_eV_per_atom": 0.9, "unenhanced_sommerfeld_coefficient_mJ_per_K2_per_mol_of_atoms": 2.12, "density_g_per_cm3": 5.25, "volume_Å3_per_atom": 28.63, "magnetic_order": "none", "dimensions_of_bonding": 3, "is_polar": false, "nearest_neighbours_Å": {"La–As": 3.02, "Ca–As": 3.05}, "neighbours": {"Ca": "6 As at 3.05 Å [CaAs₆ octahedron]", "La": "6 As (3 at 3.02 and 3 at 3.11 Å) [LaAs₆ octahedron]", "As1": "6 La at 3.11 Å", "As2": "3 La at 3.02 Å and 3 Ca at 3.05 Å"}, "lowest_mixture_of_other_formulas": [{"formula": "LaAs", "space_group": "Fm-3m", "share_of_atoms": 0.667, "formation_energy_eV_per_atom": -1.834, "structure_is_from": "the Materials Project"}, {"formula": "CaAs", "space_group": "P-62m", "share_of_atoms": 0.333, "formation_energy_eV_per_atom": -1.292, "structure_is_from": "the Materials Project"}], "energy_above_that_mixture_meV_per_atom": 114}, "notes_on_the_results": {"notes": ["Through its 6 As, Ca shares edges with 6 Ca and 6 La, and corners with 6 La. Through its 6 As, La shares edges with 3 Ca and 9 La, and corners with 3 Ca and 3 La (La–As–La 180°).", "No lower state came from starting with parallel or opposed spins."], "on_the_method": {"known_error": "On compounds with a large volume per atom in our tests, it missed measured formation enthalpies by 0.06 eV per atom and volumes by 1.7% on average. Its competing phases and elements may have used any of our builds. Put on one zero, their energies agreed within 0.13 meV per atom in nine of ten, but about one magnetic run in fifty ended in another state."}}, "run_times": {"relaxation_and_ground_state": ["The learned potential PET-MAD, first guess at the structure, which DFT may not use (6 atoms): 12 s on 4 vCPUs (AMD EPYC).", "r²SCAN+rVV10 single point, 9 runs (6 atoms): from 10 s to 28 s (both of those: 243 k-points, spin-polarised, light settings) on 4 vCPUs (Intel Xeon), summing to 2.6 min.", "r²SCAN+rVV10 single point, 4 runs (12 atoms, 128 k-points, spin-polarised, light settings): 9 to 19 s each on 16 vCPUs, summing to 56 s.", "r²SCAN+rVV10 relaxation (6 atoms, 243 k-points, 4 steps): 6 s on 16 vCPUs (Intel Xeon).", "r²SCAN+rVV10 single point with band energies (6 atoms, 243 k-points, bands at 139 k-points): 5 s on 16 vCPUs (AMD EPYC).", "Together these used 29 vCPU-minutes."]}}